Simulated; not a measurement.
{"formula": "Tl2WCl6", "space_group": "I4/mmm", "property": "relaxed structure and formation energy", "method": {"name": "r²SCAN+U+rVV10 (U = 3 eV on W)", "program": "dft", "known_error": "On oxides and halides with a U in our tests, it missed measured formation enthalpies by 0.03 eV per atom and volumes by 2% on average. Its competing phases and elements may have used any of our builds. Put on one zero, their energies agreed within 0.13 meV per atom in nine of ten, but about one magnetic run in fifty ended in another state."}, "notes": ["The values with spin–orbit coupling rest on a further run, with no atom moved and the spins started along c. All the others leave it out.", "The hull is built from a list of measured and predicted phases of these elements, in the same method. Most of those were relaxed by a learned potential and then loosely by DFT, which in a few left the potential's cell as it was.", "The energies of the metals with a U, and of O₂, F₂ and Cl₂, each have a shift that is fitted to measured formation enthalpies.", "A label such as Cl1 counts that element's sites, in the structure's order.", "The formation energy is relative to hcp Tl, W's fitted energy and Cl₂'s fitted energy.", "Its gap is called direct or indirect in the zone of the magnetic cell, which is twice as large as the crystal's primitive cell and folds its bands.", "The formation energy isn't corrected for spin–orbit coupling.", "The magnetic orders were compared without spin–orbit coupling, which is strong on W, and can change which is lowest.", "r²SCAN+U+rVV10 can choose the wrong magnetic order, or give one to a crystal that really has none.", "With a U, an order of the d orbitals can distort a crystal far more than it really does."], "caution": "Some of these results are doubtful; see the notes after them.", "values": {"formation_energy_eV_per_atom": -1.173, "energy_above_hull_meV_per_atom": 0, "band_gap_eV": 1.35, "gap_is_direct": false, "least_direct_gap_eV": 1.69, "density_g_per_cm3": 5.69, "volume_Å3_per_atom": 26.11, "magnetic_order": "antiferromagnetic", "kind_of_order_is_decided_in_this_method": true, "net_moment_μB_per_formula_unit": 0.0, "band_gap_with_spin_orbit_eV": 1.28, "dimensions_of_bonding": 3, "is_polar": false, "nearest_neighbours_Å": {"W–Cl": 2.37, "Tl–Cl": 3.4}, "neighbours": {"Tl": "12 Cl (4 at 3.40 and 8 at 3.50 Å) [TlCl₁₂ cuboctahedron]", "W": "6 Cl (4 at 2.37 and 2 at 2.43 Å) [WCl₆ octahedron]", "Cl1": "1 W at 2.43 Å and 4 Tl at 3.40 Å", "Cl2": "1 W at 2.37 Å and 4 Tl at 3.50 Å"}, "lowest_mixture_of_other_formulas": [{"formula": "TlWCl6", "space_group": "C2/c", "share_of_atoms": 0.444, "formation_energy_eV_per_atom": -1.057, "structure_is_from": "OQMD"}, {"formula": "Tl3W2Cl9", "space_group": "R3m", "share_of_atoms": 0.389, "formation_energy_eV_per_atom": -1.142, "structure_is_from": "our own calculations"}, {"formula": "TlCl", "space_group": "Pm-3m", "share_of_atoms": 0.167, "formation_energy_eV_per_atom": -1.158, "structure_is_from": "the Materials Project"}], "energy_above_that_mixture_meV_per_atom": -66}, "structure": {"cell": {"a": 6.8, "c": 10.164}, "sites": [["Tl", "4d", 0, 0.5, 0.25], ["W", "2a", 0, 0, 0], ["Cl", "4e", 0, 0, 0.239], ["Cl", "8h", 0.2467, 0.2467, 0]], "relaxed_in": "r²SCAN+U+rVV10 (U = 3 eV on W)", "before_relaxation": {"source": "a calculated one from the Materials Project", "space_group": "Fm-3m", "cell": {"a": 9.871}, "sites": [["Tl", "8c", 0.25, 0.25, 0.25], ["W", "4a", 0, 0, 0], ["Cl", "24e", 0.2409, 0, 0]]}}, "notes_on_the_results": {"notes": ["A learned potential took the relaxation's first steps, and DFT finished it. Its relaxation looked for no distortion of lower symmetry, except any that an order of spins or orbitals brings. A separate calculation of its harmonic phonons, in the same method, gave an imaginary mode. That may mean that the crystal would distort at 0 K, but in a metal or a magnet it can also be only an error of that calculation. These values are for the structure as given.", "The crystal's relaxation began in space group Fm-3m with 9 atoms in the primitive cell, and didn't keep that symmetry.", "Through its 12 Cl, Tl shares faces with 6 Tl and 4 W, and corners with 12 Tl. Through its 6 Cl, W shares faces with 8 Tl.", "Another structure of this formula, one from the Materials Project in space group Fm-3m, lies 2 meV per atom above the crystal, which counts as a tie, and has nearly the same volume.", "Occupations of the d shells' natural orbitals, out of 1 for each spin, with U = 3 eV on W: W, majority 0.99 × 2, 0.42, 0.38, 0.25 and minority 0.37, 0.35, 0.18, 0.14 × 2.", "The electrons with a U may settle in several states, and this is the lowest that a search found in this cell. The orbitals with a U have less symmetry than the starting structure, and the atoms were free to follow.", "The gap in r²SCAN+U+rVV10 may be too narrow, but a U on Mo or W can also open a gap in a crystal that is really a metal."]}, "run_times": {"relaxation_and_ground_state": ["r²SCAN+U+rVV10 single point, 3 runs (9 atoms): from 8 s (50 k-points, light settings) to 26 s (50 k-points, spin-polarised) on 4 vCPUs, summing to 59 s.", "r²SCAN+U+rVV10 search for the lowest filling of the orbitals, 4 runs (spin-polarised, light settings): from 1.7 min (9 atoms, 16 k-points) to 2.8 min (18 atoms, 8 k-points) on 4 vCPUs (AMD EPYC), summing to 9.6 min.", "r²SCAN+U+rVV10 single point, 11 runs (spin-polarised): from 8 s (9 atoms, 50 k-points, light settings) to 17 s (9 atoms, 48 k-points) on 4 vCPUs (AMD EPYC), summing to 2.2 min.", "r²SCAN+U+rVV10 single point, 3 runs (18 atoms, 32 k-points, spin-polarised, light settings): 5 to 14 s each on 16 vCPUs, summing to 27 s.", "r²SCAN+U+rVV10 relaxation (9 atoms, 4×4×4 k-mesh, spin-polarised, 7 steps): 23 s on 4 vCPUs (AMD EPYC).", "r²SCAN+U+rVV10 relaxation, 7 runs (spin-polarised): from 7 s (9 atoms, 50 k-points, 2 steps) to 70 s (18 atoms, 108 k-points, 9 steps) on 16 vCPUs (AMD EPYC), summing to 2.7 min.", "r²SCAN+U+rVV10 single point with band energies, 3 runs (18 atoms, spin-polarised): from 8 s (18 k-points, bands at 14 k-points) to 27 s (108 k-points, bands at 74 k-points) on 16 vCPUs (AMD EPYC), summing to 56 s.", "r²SCAN+U+rVV10+SOC single point with band energies (18 atoms, 18 k-points, bands at 14 k-points): 1.9 min on 16 vCPUs (AMD EPYC).", "Together these used 2.5 vCPU-hours."]}}